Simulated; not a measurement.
{"formula": "Sr2MgPt", "space_group": "Cmcm", "property": "electric field gradients and quadrupole couplings", "method": {"name": "r²SCAN", "program": "dft", "known_error": "These runs use's own PAW data, which differ from the ground state's."}, "notes": ["The gradients are for atoms at rest. Vzz is the tensor's principal value of largest size. A coupling is the size of eQVzz/h, for the isotope's tabulated quadrupole moment Q (Stone, IAEA, INDC(NDS)-0833, 2021).", "Spin–orbit coupling is left out, which can move the gradients at and beside Pt. In our tests it moved some heavy elements' by next to nothing, and Bi's in Bi₂Se₃ by over half.", "We haven't compared a gradient at Pt with measurement, so the known error doesn't cover it."], "caution": "Some of these results are doubtful; see the notes after them.", "values": {"sites": {"Sr": {"Vzz_1e21_V_per_m2": 4.13, "asymmetry": 0.09, "isotope": "87Sr", "quadrupole_coupling_size_MHz": 30.5, "highest_NQR_line_MHz": 5.07}, "Mg": {"Vzz_1e21_V_per_m2": 1.09, "asymmetry": 0.87, "isotope": "25Mg", "quadrupole_coupling_size_MHz": 5.23, "highest_NQR_line_MHz": 1.41}, "Pt": {"Vzz_1e21_V_per_m2": 8.17, "asymmetry": 0.29, "Vzz_axis": "along c"}}}, "structure": {"cell": {"a": 4.097, "b": 12.965, "c": 9.458}, "sites": [["Sr", "8f", 0, 0.139, 0.0654], ["Mg", "4c", 0, 0.4009, 0.25], ["Pt", "4c", 0, 0.772, 0.25]], "relaxed_in": "r²SCAN", "starting_structure": "a calculated one from the Open Quantum Materials Database"}, "ground_state": {"method": "r²SCAN", "program": "dft", "energy_above_hull_meV_per_atom": 92, "magnetic_order": "none"}, "notes_on_the_results": {"notes": ["By Löwdin's projections in the DFT code, Pt's d orbitals hold 9.29 electrons, and dxy + dx²−y² − (dxz + dyz)/2 − dz² is +0.03, with z along the axis of Vzz. These counts move charge from anions to cations, so they compare only between sites with like neighbours, and to about 0.03 electron. A positive imbalance makes Vzz more positive, but uneven p orbitals, which aren't counted, often outweigh it.", "The gradient at Pt is what is left of large parts that cancel.", "At Sr and Mg, a coarser mesh of k-points may change the gradient by up to a quarter, or by 0.04 × 10²¹ V/m² where it is small.", "Where the asymmetry is near 1, Vzz's sign and axis say little."]}, "run_times": {"this_property": ["r²SCAN single point with electric field gradients (8 atoms, 1,600 k-points): 88 s on 4 vCPUs (Intel Xeon).", "r²SCAN single point with electric field gradients on a coarser k-mesh as a check (8 atoms, 800 k-points): 2.5 min on 4 vCPUs (Intel Xeon).", "r²SCAN single point (8 atoms, 400 k-points): 64 s on 4 vCPUs (Intel Xeon).", "Together these used 20 vCPU-minutes."]}}